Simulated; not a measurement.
{"series": "A free film of a compound in the phase polar orthorhombic (Pca2₁) with (111) faces, 3 layers of cations thick, at its crystal's own lattice, with 4 × (H2O taken up) on each face of the cell", "what_changes": "the compound", "about": "These values are gathered from the members' own records, and the series may have further members that aren't given here. A pair of members is compared in the methods that have both. The methods disagree on it if two put it in opposite orders, each by more than any stated margin, and it's otherwise too close to tell if one is within that margin. Signs are counted likewise. A percentage is null where the mean size is within the margin. Agreement between methods doesn't show that they're right.", "quantities": [{"quantity": "the film's energy over the compound's usual crystal, against free H2O at 0 K, in meV per cation", "methods_and_checks": ["Single points, in VASP unless another code is named, on r²SCAN+rVV10 structures that the learned potential PET-MAD searched, at 0 K with static nuclei. One-shot HSE06 is HSE06's energy and levels on r²SCAN+rVV10's orbitals, without self-consistency. r²SCAN+rVV10's adsorption energies of water, with no vibrations, against 10 heats measured on oxides' powders: 39% off on average (our mark is 25%), and 10 are too large in size; the changes between them are 59% off (mark 50%), and 26 of 33 go the right way. This missed our marks. r²SCAN+rVV10's adsorption energies of water and ammonia, with no vibrations, against 6 from thermal desorption off single faces of TiO2 and MgO: 24% off on average (our mark is 25%), and 5 are too large in size; the changes between them are 40% off (mark 50%), and 6 of 6 go the right way. This met our marks. r²SCAN+rVV10's surface energies with water, against 7 measured on powders: 62% off on average (our mark is 25%), and 0 are too large in size; the changes between them are 92% off (mark 50%), and 13 of 17 go the right way. This missed our marks. A search with twice the effort, from another seed, found a lower form, by over 0.02 J/m², in 3 of 34 films with an ending or moved ions that keep their phase. The largest gain was 0.09 J/m², or 8% of their mean surface energy. The records give the forms so found, but a film with no such start may have missed as much."], "members": [{"member": "HfO2", "note": "Its faces have over 11 μC/cm² of uncancelled charge. Some of its molecules are on no cation, and its levels depend on how those are turned, so they aren't compared.", "r²SCAN+rVV10": -62.8, "r²SCAN": -63.6, "PBEsol": -97.1, "LDA": -263.4, "one-shot HSE06": 3.5, "HSE06": 0.2}, {"member": "ZrO2", "note": "Its faces have over 11 μC/cm² of uncancelled charge. Some of its molecules are on no cation, and its levels depend on how those are turned, so they aren't compared.", "r²SCAN+rVV10": -85.0, "r²SCAN": -85.6, "PBEsol": -112.8, "LDA": -273.6, "one-shot HSE06": -15.8, "HSE06": -18.6}, {"member": "Hf0.5Zr0.5O2", "note": "Its faces have over 11 μC/cm² of uncancelled charge. Some of its molecules are on no cation, and its levels depend on how those are turned, so they aren't compared.", "r²SCAN+rVV10": -76.1, "r²SCAN": -76.1, "PBEsol": -106.1, "LDA": -271.6, "one-shot HSE06": -6.0, "HSE06": -9.3}], "agreement": {"margin": 3.0, "all methods": {"on_each_member's_sign": {"agree": 2, "disagree": 1}, "on_each_pair's_order": {"agree": 2, "disagree": 0, "too_close_to_tell": 1}}, "r²SCAN against r²SCAN+rVV10": {"on_each_member's_sign": {"agree": 3, "disagree": 0}, "on_each_pair's_order": {"agree": 3, "disagree": 0}, "mean_difference": -0.467, "mean_absolute_difference_as_percent_of_the_mean_size": 0.6, "mean_absolute_difference_in_changes_between_members_as_percent_of_their_mean_size": 3.6}, "PBEsol against r²SCAN+rVV10": {"on_each_member's_sign": {"agree": 3, "disagree": 0}, "on_each_pair's_order": {"agree": 3, "disagree": 0}, "mean_difference": -30.7, "mean_absolute_difference_as_percent_of_the_mean_size": 41.1, "mean_absolute_difference_in_changes_between_members_as_percent_of_their_mean_size": 29.3}, "LDA against r²SCAN+rVV10": {"on_each_member's_sign": {"agree": 3, "disagree": 0}, "on_each_pair's_order": {"agree": 2, "disagree": 0, "too_close_to_tell": 1}, "mean_difference": -195.0, "mean_absolute_difference_as_percent_of_the_mean_size": 261.1, "mean_absolute_difference_in_changes_between_members_as_percent_of_their_mean_size": 54.1}, "one-shot HSE06 against r²SCAN+rVV10": {"on_each_member's_sign": {"agree": 2, "disagree": 1}, "on_each_pair's_order": {"agree": 3, "disagree": 0}, "mean_difference": 68.5, "mean_absolute_difference_as_percent_of_the_mean_size": 91.8, "mean_absolute_difference_in_changes_between_members_as_percent_of_their_mean_size": 17.1}, "HSE06 against r²SCAN+rVV10": {"on_each_member's_sign": {"agree": 2, "disagree": 0, "too_close_to_tell": 1}, "on_each_pair's_order": {"agree": 3, "disagree": 0}, "mean_difference": 65.4, "mean_absolute_difference_as_percent_of_the_mean_size": 87.6, "mean_absolute_difference_in_changes_between_members_as_percent_of_their_mean_size": 17.1}}}, {"quantity": "the energy of the change from the bare film, against free H2O at 0 K, in eV for each (H2O taken up)", "methods_and_checks": ["Single points, in VASP unless another code is named, on r²SCAN+rVV10 structures that the learned potential PET-MAD searched, at 0 K with static nuclei. One-shot HSE06 is HSE06's energy and levels on r²SCAN+rVV10's orbitals, without self-consistency. r²SCAN+rVV10's adsorption energies of water, with no vibrations, against 10 heats measured on oxides' powders: 39% off on average (our mark is 25%), and 10 are too large in size; the changes between them are 59% off (mark 50%), and 26 of 33 go the right way. This missed our marks. r²SCAN+rVV10's adsorption energies of water and ammonia, with no vibrations, against 6 from thermal desorption off single faces of TiO2 and MgO: 24% off on average (our mark is 25%), and 5 are too large in size; the changes between them are 40% off (mark 50%), and 6 of 6 go the right way. This met our marks. r²SCAN+rVV10's surface energies with water, against 7 measured on powders: 62% off on average (our mark is 25%), and 0 are too large in size; the changes between them are 92% off (mark 50%), and 13 of 17 go the right way. This missed our marks. A search with twice the effort, from another seed, found a lower form, by over 0.02 J/m², in 3 of 34 films with an ending or moved ions that keep their phase. The largest gain was 0.09 J/m², or 8% of their mean surface energy. The records give the forms so found, but a film with no such start may have missed as much."], "members": [{"member": "HfO2", "note": "Its faces have over 11 μC/cm² of uncancelled charge. Some of its molecules are on no cation, and its levels depend on how those are turned, so they aren't compared.", "r²SCAN+rVV10": -1.338, "r²SCAN": -1.188, "PBEsol": -1.179, "LDA": -1.581, "one-shot HSE06": -1.006, "HSE06": -1.009}, {"member": "ZrO2", "note": "Its faces have over 11 μC/cm² of uncancelled charge. Some of its molecules are on no cation, and its levels depend on how those are turned, so they aren't compared.", "r²SCAN+rVV10": -1.266, "r²SCAN": -1.126, "PBEsol": -1.128, "LDA": -1.514, "one-shot HSE06": -0.969, "HSE06": -0.973}, {"member": "Hf0.5Zr0.5O2", "note": "Its faces have over 11 μC/cm² of uncancelled charge. Some of its molecules are on no cation, and its levels depend on how those are turned, so they aren't compared.", "r²SCAN+rVV10": -1.3, "r²SCAN": -1.155, "PBEsol": -1.151, "LDA": -1.547, "one-shot HSE06": -0.984, "HSE06": -0.988}], "agreement": {"margin": 0.03, "all methods": {"on_each_member's_sign": {"agree": 3, "disagree": 0}, "on_each_pair's_order": {"agree": 1, "disagree": 0, "too_close_to_tell": 2}}, "r²SCAN against r²SCAN+rVV10": {"on_each_member's_sign": {"agree": 3, "disagree": 0}, "on_each_pair's_order": {"agree": 2, "disagree": 0, "too_close_to_tell": 1}, "mean_difference": 0.145, "mean_absolute_difference_as_percent_of_the_mean_size": 11.1, "mean_absolute_difference_in_changes_between_members_as_percent_of_their_mean_size": 13.9}, "PBEsol against r²SCAN+rVV10": {"on_each_member's_sign": {"agree": 3, "disagree": 0}, "on_each_pair's_order": {"agree": 1, "disagree": 0, "too_close_to_tell": 2}, "mean_difference": 0.149, "mean_absolute_difference_as_percent_of_the_mean_size": 11.4, "mean_absolute_difference_in_changes_between_members_as_percent_of_their_mean_size": 29.2}, "LDA against r²SCAN+rVV10": {"on_each_member's_sign": {"agree": 3, "disagree": 0}, "on_each_pair's_order": {"agree": 3, "disagree": 0}, "mean_difference": -0.246, "mean_absolute_difference_as_percent_of_the_mean_size": 18.9, "mean_absolute_difference_in_changes_between_members_as_percent_of_their_mean_size": 6.9}, "one-shot HSE06 against r²SCAN+rVV10": {"on_each_member's_sign": {"agree": 3, "disagree": 0}, "on_each_pair's_order": {"agree": 1, "disagree": 0, "too_close_to_tell": 2}, "mean_difference": 0.315, "mean_absolute_difference_as_percent_of_the_mean_size": 24.2, "mean_absolute_difference_in_changes_between_members_as_percent_of_their_mean_size": 48.6}, "HSE06 against r²SCAN+rVV10": {"on_each_member's_sign": {"agree": 3, "disagree": 0}, "on_each_pair's_order": {"agree": 1, "disagree": 0, "too_close_to_tell": 2}, "mean_difference": 0.311, "mean_absolute_difference_as_percent_of_the_mean_size": 23.9, "mean_absolute_difference_in_changes_between_members_as_percent_of_their_mean_size": 50.0}}}, {"quantity": "the polar shift in the film's middle, as a percentage of the crystal's", "methods_and_checks": ["Single points, in VASP unless another code is named, on r²SCAN+rVV10 structures that the learned potential PET-MAD searched, at 0 K with static nuclei. One-shot HSE06 is HSE06's energy and levels on r²SCAN+rVV10's orbitals, without self-consistency. It hasn't been checked against measurements. A search with twice the effort, from another seed, found a lower form, by over 0.02 J/m², in 3 of 34 films with an ending or moved ions that keep their phase. The largest gain was 0.09 J/m², or 8% of their mean surface energy. The records give the forms so found, but a film with no such start may have missed as much. With hydrogen on the faces, the levels depend on which of several nearly tied arrangements is lowest. In 33 of our first 94 watered films with several forms, those within 0.1 eV of each other differed by over 0.5 eV in the vacuum's step, and by up to 1.9 eV, or 30% of an ionisation energy."], "members": [{"member": "HfO2", "note": "Its faces have over 11 μC/cm² of uncancelled charge. Some of its molecules are on no cation, and its levels depend on how those are turned, so they aren't compared.", "r²SCAN+rVV10": 71.0}, {"member": "ZrO2", "note": "Its faces have over 11 μC/cm² of uncancelled charge. Some of its molecules are on no cation, and its levels depend on how those are turned, so they aren't compared.", "r²SCAN+rVV10": 66.0}, {"member": "Hf0.5Zr0.5O2", "note": "Its faces have over 11 μC/cm² of uncancelled charge. Some of its molecules are on no cation, and its levels depend on how those are turned, so they aren't compared.", "r²SCAN+rVV10": 74.0}]}]}